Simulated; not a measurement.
{"formula": "La8Ge5Si", "space_group": "I-4", "property": "orbital make-up of the electronic states", "method": {"name": "r²SCAN, with Löwdin's projections of the states", "program": "our DFT code", "known_error": "In our tests on 61 crystals, our DFT code and VASP agreed within 0.05 eV on a centre and 1 point on a share nine times in ten, but another choice of orbitals often changes a share by 10 to 60% of itself, and typically moves a centre by 0.1 eV, or by 0.3 for an early metal's d and 0.7 for a metal's p."}, "notes": ["Our DFT code projects the states on free atoms' orbitals, made orthogonal by Löwdin's method, and our own script averages over energy, so counts and shares are approximate.", "A shell's centre is the mean energy of the middle 80% of its filled states, over all its element's atoms, and its marks are the means around their 10% and 90% points. Its count includes its share of the bonds, so a formally empty shell has one too.", "Energies are from the Fermi level, and states are counted down to −12 eV, or −17 for La 5d, Ge 4s, Ge 4p and Si 3p. A shell may have gaps between its marks, so its centre is a mean and needn't be a level. Weight in a distant band can pull a mark far out, and the centre too.", "Densities of states are of both spins, and are converged to about 5%, except beside narrow peaks and in dips. Those at the Fermi level are averaged over about 0.1 eV, so beside a steep edge they take in its tail.", "The rest of the states lies in shells that aren't named, such as most elements' outer s, or in no orbital, as between the atoms. Most metals' empty p shells aren't projected on, so their neighbours' counts and shares take in part of that weight.", "The d shell of La is wide enough to take in part of the neighbours' states, so its weight in the filled states and at the Fermi level can be too high.", "The f shell of La is empty in the free atom, so its count is mixed in from other states, and its weight in the filled states and at the Fermi level depends much on the projection."], "caution": "The crystal's structure or ground state is in some doubt; see the notes after the results.", "values": {"filled_shells": {"La 5d": {"electrons_per_atom": 2.0, "centre_eV": -1.87, "lower_mark_eV": -6.4, "upper_mark_eV": -0.7}, "La 4f": {"electrons_per_atom": 0.1, "centre_eV": -1.14, "lower_mark_eV": -3.7, "upper_mark_eV": -0.5}, "Ge 4s": {"electrons_per_atom": 1.4, "centre_eV": -7.63, "lower_mark_eV": -7.9, "upper_mark_eV": -7.1}, "Ge 4p": {"electrons_per_atom": 3.0, "centre_eV": -1.44, "lower_mark_eV": -2.5, "upper_mark_eV": -0.6}, "Si 3p": {"electrons_per_atom": 3.0, "centre_eV": -1.45, "lower_mark_eV": -2.5, "upper_mark_eV": -0.6}}, "states_at_the_fermi_level_per_eV_per_atom": 0.02, "mean_states_per_eV_per_atom_in_ranges_from_the_fermi_level": {"−1.5 to 0 eV": 0.92, "−0.3 to 0 eV": 0.028, "0 to 0.3 eV": 0.45, "0 to 1.5 eV": 0.85}, "shares_at_the_fermi_level_percent": {"La 5d": 73, "Ge 4p": 13, "La 4f": 7, "Si 3p": 3, "Ge 4s": 1, "the rest": 3}, "states_at_the_fermi_level_per_eV_per_atom_of_its_element": {"La 5d": 0.026, "La 4f": 0.003, "Ge 4s": 0.001, "Ge 4p": 0.007, "Si 3p": 0.007}}, "structure": {"cell": {"a": 9.391, "c": 9.382}, "sites": [["La", "8g", 0.0653, 0.1851, 0.309], ["La", "8g", 0.0658, 0.3159, 0.9412], ["Ge", "2a", 0, 0, 0], ["Ge", "8g", 0.1253, 0.2502, 0.625], ["Si", "2c", 0, 0.5, 0.25]], "relaxed_in": "r²SCAN", "starting_structure": "a calculated one from the Alexandria database"}, "ground_state": {"method": "r²SCAN", "program": "our DFT code", "energy_above_hull_meV_per_atom": 0, "magnetic_order": "none"}, "notes_on_the_results": {"notes": ["Within 1.5 eV of the Fermi level the density of states, per eV and atom and averaged over about 0.1 eV, is highest (2.03) at the lower end of that range. Within 1.5 eV of the Fermi level it is lowest (0.018) at −0.10 eV.", "The remaining notes are on the crystal's structure and ground state.", "The ground state's bands, in r²SCAN, touch or overlap only slightly, and that functional can close a real gap."]}, "run_times": {"this_property": ["Our DFT code, r²SCAN single point with density of states (14 atoms, 6×6×6 k-mesh, 10×10×10 k-mesh for the density of states): 1.9 min on 16 vCPUs (AMD EPYC)."]}}